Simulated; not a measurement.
{"formula": "Cs2PaNp3O12", "space_group": "P-1", "property": "magnetic ground state among collinear orders", "method": {"name": "r²SCAN+U (U = 1 eV on Np)", "program": "dft", "known_error": "Our tests don't give its error for the magnetic order of a compound of Np or Pu, and it can choose the wrong order, or give one to a crystal that really has none."}, "notes": ["The moments are spins alone, and a site's is that within a sphere whose radius is about 0.4 of its atom's shortest bond.", "A label such as Np1 counts that element's sites, in the structure's order.", "The values with spin–orbit coupling rest on a further run, with no atom moved and the spins started along c. All the others leave it out. A small change in an actinide's spin doesn't show that the coupling matters little.", "The crystal's structure is within 0.1 Å of space group C2/m.", "Few compounds of Pa have been made, so a missing competing phase is likelier than usual.", "The moments on neptunium are the spins alone, without the orbital moment, which opposes the spin and is usually as large or larger. The real moments on neptunium, and their order, may be quite different, or they may vanish.", "With spin–orbit coupling a gap in r²SCAN+U is usually too narrow, so it needn't be nearer the real one than the gap without.", "With a U, an order of the f orbitals can distort a crystal far more than it really does."], "caution": "Some of these results are doubtful; see the notes after them.", "structure": {"cell": {"a": 7.889, "b": 7.899, "c": 7.903, "alpha": 60.23, "beta": 60.42, "gamma": 60.67}, "sites": [["Cs", "2i", 0.3949, 0.3857, 0.8632], ["Pa", "1a", 0, 0, 0], ["Np", "1b", 0, 0, 0.5], ["Np", "1f", 0.5, 0, 0.5], ["Np", "1g", 0, 0.5, 0.5], ["O", "2i", 0.0642, 0.6832, 0.1842], ["O", "2i", 0.0737, 0.0668, 0.2051], ["O", "2i", 0.0831, 0.6648, 0.5494], ["O", "2i", 0.3098, 0.3062, 0.4272], ["O", "2i", 0.3128, 0.934, 0.8186], ["O", "2i", 0.3356, 0.9199, 0.4464]], "relaxed_in": "r²SCAN+U (U = 1 eV on Np)", "starting_structure": "a calculated one from the Alexandria database"}, "values": {"magnetic_order": "ferrimagnetic", "kind_of_order_is_decided_in_this_method": false, "net_moment_μB_per_formula_unit": 2.0, "magnetisation_T": 0.066, "site_moments_μB": {"Np1": 1.69, "Np3": 1.03, "Np2": -1.0, "O3": -0.06, "O6": 0.04, "O5": 0.03, "O2": -0.09, "O1": -0.04}, "with_spin_orbit": {"sizes_of_spin_moments_μB": {"Np": {"from": 0.93, "to": 1.59}}, "net_spin_moment_μB_per_formula_unit": 1.9}, "without_it_on_the_same_k_points": {"sizes_of_spin_moments_μB": {"Np": {"from": 1.0, "to": 1.69}}, "net_spin_moment_μB_per_formula_unit": 2.0}, "list_of_orders": [{"order": "spins opposed in all of the Np1–Np2 pairs at 3.94 Å, none of the Np1–Np3 pairs at 3.95 Å, all of the Np2–Np3 pairs at 3.99 Å, all of the Np1–Np3 pairs at 6.86 Å and none of the Np2–Np3 pairs at 6.86 Å", "energy_meV_per_magnetic_atom": -5.2}, {"order": "the ground state's order (spins opposed in all of the Np1–Np2 pairs at 3.94 Å, none of the Np1–Np3 pairs at 3.95 Å, all of the Np2–Np3 pairs at 3.99 Å, none of the Np1–Np3 pairs at 6.86 Å and all of the Np2–Np3 pairs at 6.86 Å)", "energy_meV_per_magnetic_atom": -5.1}, {"order": "spins opposed in half of the Np1–Np2 pairs at 3.94 Å, half of the Np1–Np3 pairs at 3.95 Å, all of the Np2–Np3 pairs at 3.99 Å, half of the Np1–Np3 pairs at 6.86 Å and none of the Np2–Np3 pairs at 6.86 Å", "energy_meV_per_magnetic_atom": -3.1}, {"order": "parallel spins", "energy_meV_per_magnetic_atom": 0}]}, "ground_state": {"method": "r²SCAN+U", "program": "dft", "energy_above_hull_meV_per_atom": 7}, "notes_on_the_results": {"notes": ["By their coarse meshes of k-points, the list's energies can be several meV off.", "The crystal's relaxation began in space group R-3m with 18 atoms in the primitive cell, and didn't keep that symmetry.", "The magnetic order is undecided, since the lowest states are too close to rank with confidence. One of them has opposed spins and no net moment, and the values are for another. Spins are opposed in all of the Np1–Np2 pairs at 3.94 Å and in none of the Np1–Np3 pairs at 3.95 Å. The pairs that O bridges at over 140° are Np–O–Np at 3.99 Å (143°), all opposed.", "No state is clearly lower than this one, of those found from 21 collinear starts. The list's distances and energies, per Np, are from rougher runs with fewer k-points, on the structure relaxed from parallel spins. With the full k-points, and relaxed only where that promised a gain, this state lies 5.1 meV per Np below parallel spins. Relaxing this order promised next to no gain, so its structure is the one to which the parallel start relaxed. The list leaves out further states, from −3.0 up.", "The electrons with a U may settle in several states, and this is the lowest that a search found in this cell. The orbitals with a U have less symmetry than the starting structure, and the atoms were free to follow. A run that starts from free atoms' orbitals, with high parallel spins, ends instead in a metal. That lies 3 meV per atom above the lowest state that a search of the orbitals finds, with both on a starting guess that a learned potential had relaxed and DFT hadn't."]}}